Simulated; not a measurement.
{"formula": "AuBS2", "space_group": "C2/c", "property": "orbital make-up of the electronic states", "method": {"name": "r²SCAN+rVV10, with Löwdin's projections of the states", "program": "our DFT code", "known_error": "In our tests on 61 crystals, our DFT code and VASP agreed within 0.05 eV on a centre and 1 point on a share nine times in ten, but another choice of orbitals often changes a share by 10 to 60% of itself, and typically moves a centre by 0.1 eV, or by 0.3 for an early metal's d and 0.7 for a metal's p."}, "notes": ["Our DFT code projects the states on free atoms' orbitals, made orthogonal by Löwdin's method, and our own script averages over energy, so counts and shares are approximate.", "A shell's centre is the mean energy of the middle 80% of its filled states, over all its element's atoms, and its marks are the means around their 10% and 90% points. Its count includes its share of the bonds, so a formally empty shell has one too.", "Energies are from the valence-band top, and states are counted down to −12 eV, or −17 for B 2p and S 3p. A shell may have gaps between its marks, so its centre is a mean and needn't be a level. Weight in a distant band can pull a mark far out, and the centre too.", "The shares of the highest filled and the lowest empty state are means over any states that are degenerate with them. Those within 0.3 eV can differ, since a flatter band nearby can outweigh that state.", "These states are calculated without spin–orbit coupling, which would split Au 5d.", "The remaining notes are on the crystal's structure and ground state.", "The gap in r²SCAN+rVV10 is typically 20 to 30% too narrow, by our tests."], "caution": "Some of these results are doubtful; see the notes after them.", "structure": {"cell": {"a": 7.129, "b": 9.767, "c": 5.203, "beta": 113.86}, "sites": [["Au", "4e", 0, 0.0742, 0.25], ["B", "4e", 0, 0.4957, 0.25], ["S", "8f", 0.1489, 0.3944, 0.5882]], "relaxed_in": "r²SCAN+rVV10", "starting_structure": "a calculated one from the Alexandria database"}, "values": {"filled_shells": {"Au 5d": {"electrons_per_atom": 9.6, "centre_eV": -3.52, "lower_mark_eV": -5.4, "upper_mark_eV": -2.0}, "B 2p": {"electrons_per_atom": 2.3, "centre_eV": null, "lower_mark_eV": null, "upper_mark_eV": -2.6}, "S 3p": {"electrons_per_atom": 4.3, "centre_eV": -4.33, "lower_mark_eV": -8.0, "upper_mark_eV": -1.5}}, "shares_within_0.3_eV_of_the_valence_band_top_percent": {"S 3p": 44, "Au 5d": 36, "the rest": 19}, "shares_within_0.3_eV_of_the_conduction_band_bottom_percent": {"S 3p": 28, "B 2p": 12, "Au 5d": 5, "the rest": 55}, "shares_of_the_highest_filled_state_percent": {"S 3p": 47, "Au 5d": 36, "the rest": 18}, "shares_of_the_lowest_empty_state_percent": {"S 3p": 28, "B 2p": 15, "Au 5d": 4, "the rest": 53}}, "ground_state": {"method": "r²SCAN+rVV10", "program": "our DFT code", "energy_above_hull_meV_per_atom": 74, "magnetic_order": "none"}, "notes_on_the_results": {"notes": ["Part of B 2p lies far down, among the s bands, which pull its lower mark down to −14.8 eV, and can pull its centre too, which comes out at −7.51 eV, so neither is given as a value.", "The rest of the states lies in shells that aren't named, such as most elements' outer s, or in no orbital, as between the atoms. At the conduction-band bottom it is so large that the named shells are a poor description. Most metals' empty p shells aren't projected on, so their neighbours' counts and shares take in part of that weight."]}, "run_times": {"this_property": ["Our DFT code, r²SCAN+rVV10 single point with density of states (8 atoms, 150 k-points, 1,200-point k-mesh for the density of states): 15 s on 16 vCPUs (AMD EPYC)."]}}